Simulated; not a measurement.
{"formula": "Rb3Sr2BiO6", "space_group": "C2/m", "property": "refractive index and optical absorption", "method": {"name": "r²SCAN by independent particles, moved to HSE06's gap, without excitons, local fields, phonons or spin–orbit coupling", "program": "dft", "known_error": "In our tests on 54 crystals with direct gaps over 1.2 eV, it missed the refractive index measured below the gap by 3% on average, while Abbe numbers were about a quarter too high, and absorption near the edge was often only half the measured."}, "notes": ["If p, d or f levels of Bi form a band edge, spin–orbit coupling mixes them, which can brighten a weak or forbidden transition, though not one that parity forbids, and can shrink the spread between polarisations.", "The onsets share the error of HSE06's gap. In our tests on 150 semiconductors to which it gave 1 to 4 eV, HSE06 missed the measured gap by 0.3 eV on average, and was up to about 1 eV too narrow in ionic ones.", "The remaining notes are on the crystal's structure and ground state.", "The gap in r²SCAN is typically 20 to 30% too narrow, by our tests."], "structure": {"cell": {"a": 6.271, "b": 10.845, "c": 6.818, "beta": 107.88}, "sites": [["Rb", "2a", 0, 0, 0], ["Rb", "4g", 0, 0.3309, 0], ["Sr", "4h", 0, 0.1665, 0.5], ["Bi", "2d", 0, 0.5, 0.5], ["O", "4i", 0.2743, 0, 0.6864], ["O", "8j", 0.206, 0.3557, 0.6842]], "relaxed_in": "r²SCAN", "starting_structure": "a guess, made by putting other elements into a known structure and scaling its cell"}, "values": {"refractive_index_at_long_wavelengths": 1.87, "electronic_permittivity": 3.49, "refractive_index_at_589_nm": 1.93, "refractive_index_at_589_nm_by_polarisation": {"perpendicular to the ab plane": 1.9, "along a": 1.95, "along b": 1.95}, "birefringence_at_long_wavelengths": 0.043, "birefringence_at_589_nm": 0.051, "abbe_number": 16, "onset_of_direct_absorption_at_1_per_μm_eV": 3.27, "onset_above_band_gap_eV": 0.26, "onset_of_direct_absorption_at_10_per_μm_eV": 3.67, "direct_absorption_at_589_nm_per_μm": 0, "efficiency_of_an_ideal_solar_cell_0.5_μm_thick_by_direct_absorption_percent": 2.3}, "ground_state": {"method": "r²SCAN", "program": "dft", "energy_above_hull_meV_per_atom": 0, "magnetic_order": "none"}, "notes_on_the_results": {"notes": ["Every transition is moved up by 0.97 eV, which makes the least direct gap 3.02 eV, as in HSE06. That is also its band gap, to within 0.02 eV.", "The transition across r²SCAN's least direct gap, at Γ, is forbidden or nearly so: its Kane energy 2|p|²/m is under 0.01 eV. The first transition at that point whose mean Kane energy is 1 eV or more lies 0.27 eV higher.", "Some polarisation reaches 1 per μm at 3.24 eV, and at 3.34 eV all of them do, a spread of 0.10 eV. The first polarisation lies nearly perpendicular to the ab plane and the last along b, 90° apart.", "Up to 10 eV, the mean ε₂, smoothed by 0.1 eV, has peaks of 2.7 at 4.1 eV, 7.9 at 6.6 eV and 5.0 at 8.8 eV.", "Sunlight (AM1.5G) offers 1.8 mA/cm² above the band gap of 3.01 eV, of which a film 500 nm thick on a mirror, with no reflection at its front, absorbs 0.9. With only the radiative loss of a perfect absorber with that gap, a film's efficiency would be 2.3%."]}, "run_times": {"this_property": ["HSE06 single point with band energies (12 atoms, 45 k-points, bands at 7 k-points): 24 s on 16 vCPUs (Intel Xeon).", "r²SCAN single point with independent-particle optics (12 atoms, 84 k-points, 103 bands, k·p interpolation between the k-points): 96 s on 4 vCPUs (Intel Xeon).", "r²SCAN single point with independent-particle optics (12 atoms, 84 k-points, 1 k-point for the optics, 30 empty bands): 28 s on 4 vCPUs (Intel Xeon).", "Together these used 15 vCPU-minutes."]}}